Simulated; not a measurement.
{"formula": "ErNiGa4", "space_group": "Cmcm", "property": "electron–phonon coupling and superconductivity", "method": {"name": "Harmonic phonons and their coupling to the electrons by linear response in r²SCAN, without spin–orbit coupling, and then the isotropic Eliashberg equations, with an assumed μ* of 0.13, the conventional value (arXiv:cond-mat/9604124), which we take at the phonons' root mean square energy", "program": "our DFT code", "known_error": "In our tests on 39 superconductors it gave 0.3 to 5.5 times the measured transition temperature, and typically 1.3 times, on 20 its λ was typically 1.5 times the value inferred from experiment, and a few metals that hardly superconduct, or don't, got transitions of up to 12 K, but no crystal in those tests has 4f moments."}, "notes": ["The mesh of phonons stands for a supercell 12 Å wide. The electrons' smearing of 0.4 eV, with which the phonons were calculated, can hide a weak charge-density wave. For the sums over the Fermi surface, the phonons and their coupling were interpolated onto a much denser mesh.", "The 4f moments of Er, which would break the pairs and could remove any transition, are left out.", "Our own script gets the gap at 0 K, which is Δ and not 2Δ, from the isotropic transition by Mitrović's fit, the coherence length from that gap, and the penetration depth from λ and the plasma energy, as means over directions for a crystal without defects.", "The remaining notes are on the crystal's structure and ground state.", "Er is calculated as trivalent, with its 4f electrons held in the core, so their moment and levels are left out. Its PAW file is pslibrary's, regenerated with an added f projector that was set by agreement with VASP."], "caution": "Some of these results are doubtful; see the notes after them.", "structure": {"cell": {"a": 4.036, "b": 15.022, "c": 6.534}, "sites": [["Er", "4c", 0, 0.3795, 0.25], ["Ni", "4c", 0, 0.7246, 0.25], ["Ga", "4a", 0, 0, 0], ["Ga", "4c", 0, 0.5701, 0.25], ["Ga", "8f", 0, 0.1852, 0.0518]], "relaxed_in": "r²SCAN", "starting_structure": "a calculated one from the Materials Project"}, "values": {"electron_phonon_coupling_lambda": 0.47, "lambda_by_the_element_that_moves": {"Er": 0.11, "Ni": 0.05, "Ga": 0.31}, "three_lowest_branches_share_of_lambda_percent": 20, "most_strongly_coupled_share_of_the_zone_that_gives_half_of_lambda_percent": 46, "superconducting_temperature_without_4f_moments_K": 0.63, "superconducting_temperature_at_other_mu_star_without_4f_moments_K": {"0.10": 1.2, "0.16": 0.29}, "superconducting_temperature_anisotropic_without_4f_moments_K": 0.72, "superconducting_temperature_by_mcmillans_formula_without_4f_moments_K": 0.73, "superconducting_temperature_by_allen_and_dynes_formula_without_4f_moments_K": 0.74, "superconducting_gap_without_4f_moments_meV": 0.097, "london_penetration_depth_without_4f_moments_nm": 49, "coherence_length_without_4f_moments_nm": 1000, "sommerfeld_coefficient_with_phonon_enhancement_mJ_per_K2_per_mol_of_formula_units": 6.3, "states_of_both_spins_at_fermi_level_per_eV_per_atom": 0.31, "plasma_energy_eV": 4.9, "root_mean_square_fermi_speed_1e6_m_per_s": 0.7, "coupling_weighted_logarithmic_mean_phonon_energy_meV": 13, "coupling_weighted_root_mean_square_phonon_energy_meV": 15, "lambda_times_mean_square_phonon_energy_meV2": 110, "phonon_energy_below_which_half_of_lambda_lies_meV": 13, "highest_phonon_energy_meV": 35}, "ground_state": {"method": "r²SCAN", "program": "our DFT code", "energy_above_hull_meV_per_atom": 7, "magnetic_order_without_4f_moments": "none"}, "notes_on_the_results": {"notes": ["The density of states is averaged over much less than 0.1 eV, and a mean over that range differs from it.", "The anisotropic transition temperature is from equations that let the gap vary over the Fermi surface, and follow the density of states away from the Fermi level. At a quarter of that temperature, the middle 90% of the states at the Fermi level have gaps of 0.086 to 0.128 meV, a spread of 39% of their mean. With a transition under 1 K, that spread is unsure, and isn't among the values.", "With an eighth of the points on the mesh for the Fermi surface, λ comes out within 1%, and the transition within 0.1 K. The density of states on the mesh for the Fermi surface is 4% above the converged one, so λ is probably about as much too high. The figure that is given for the states at the Fermi level is the converged one, and not the mesh's. The phonons' own mesh wasn't refined. At q = (0, 0, 0.5), q = (0, 1, 0), q = (0.5, 0.5, 0) and q = (0.5, 0.5, 0.5) in the reciprocal axes of the cell that is given, where a distortion would double the primitive cell, the phonons are merely interpolated, so an instability there could be missed."]}, "run_times": {"this_property": ["Our DFT code, r²SCAN single point, 2 runs (12 atoms): 6 s (48 k-points) and 43 s (480 k-points) on 4 vCPUs.", "Our DFT code, r²SCAN relaxation (12 atoms, 200 k-points, 4 steps): 16 s on 4 vCPUs (AMD EPYC 9R45).", "Our DFT code, r²SCAN DFPT electron–phonon coupling with its ground state, Boltzmann resistivity and Eliashberg equations (12 atoms, 162 k-points, 6-point q-mesh, 3,072-point fine k- and q-mesh): 56 min on 60 vCPUs (Intel Xeon).", "Together these used 56 vCPU-hours."]}}